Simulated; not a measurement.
{"title": "The residual resistivity of amorphous FeSi2", "composition, at.%": {"Fe": 33.3, "Si": 66.7}, "the perfect crystal": "FeSi2 (α phase, with no vacancies), P4/mmm (123)", "series": ["The residual resistivity of amorphous Fe–Si", "The residual resistivity of FeSi2 (α phase, with no vacancies) as it loses its order", "The residual resistivity of amorphous silicides"], "method": "The Kubo–Greenwood formula, summed by our own script on the levels and velocities of plane-wave PAW DFT in VASP 6.6.1, in PBEsol, r²SCAN and LDA, all on structures that PBEsol relaxed at 400 eV on 2×2×2 k-points. Each method has one self-consistent run on each cell, on 8 other inequivalent k-points, at 400 eV, with a Gaussian smearing of 0.1 eV and the PBE PAW datasets Si and Fe. The moments are collinear and began parallel, but were free to turn over, and no other magnetic order was tried. Each spin's resistivity is fitted alone, and the two are combined in parallel, as if no spin flipped. PBEsol comes first, since r²SCAN tends to overestimate metals' moments. Since weak moments are easily lost, each run's charge first settled without spin, and moments of 1.2 μB on each Fe then had 20 steps of plain mixing, before Pulay's. The atoms' relaxation lacked that care, and may have had smaller moments or none. The perfect crystal was run without spin, though r²SCAN gives it moments in some of our other runs. A periodic cell conducts perfectly by itself, so each one's conductivity, as a mean over directions, was summed with an added scattering rate η of 0.1 to 0.5 eV (a Lorentzian's half width), and fitted to 1/(ρ + aη) + cη. The result is the cells' mean ρ, and the extrapolation is our own. The atoms are at rest, so it leaves out phonons, as well as grain boundaries, surfaces, spin–orbit coupling and localisation beyond the cell.", "structures found by": "Three glasses of 141 atoms in a cube were quenched on the learned potential PET-MAD-XS, which has no spin, with every mass set to 40 u. Each random packing was held at 3200 K for 4 ps, cooled to 960 K at a fixed volume, in 20 ps, and then further at zero pressure. The learned potential PET-MAD relaxed its atoms, and PBEsol then relaxed those and its volume. That is a far faster quench than any real one, and a deposited film may be less dense, differently ordered, partly crystalline or of several phases.", "our tests": "We haven't tested the size of the glass's cell, or the speed of its quench.", "lab check": "This method missed its lab check on glasses. r²SCAN (or PBEsol, for one with moments) was off by a factor of 1.5 on average, where our limit for passing is 1.35, against the measured resistivities of 14 amorphous alloys of transition metals with Si, Al or N. It was too low for 12 of them, and sevenfold too low for the richest in Si. It also put two of Ti with Si in the wrong order, among three pairs that differ only in composition. All were of two elements, only one had N, and none had Cu, Ru, Rh, Ir, B, C, O or two transition metals.", "doubts": ["Its moments began parallel, and its electrons' spins never flip. Unaligned moments or spin–orbit coupling could raise the value. r²SCAN tends to overestimate metals' moments.", "In our lab check, glasses with 65% of Si or more came out too low, by up to sevenfold.", "Some of these results are doubtful; see the notes after them."], "results": {"PBEsol": {"the residual resistivity, in µΩ·cm": 780, "the same from each cell alone, µΩ·cm": [931, 587, 822], "the same from η of 0.2 to 0.6 eV, µΩ·cm": 683, "the same for each spin alone, along the starting moments and against them, as a mean over the cells with spin, µΩ·cm": [1600, 1600], "states at the Fermi level, per eV and atom": 0.32, "the perfect crystal's states there": 0.36, "energy over the perfect crystal, eV per atom": 0.21, "mean and largest size of an atom's moment, μB": [0.01, 0.41], "each cell's net moment and the sum of its atoms' moments' sizes, μB": [[0.0, 0.0], [1.8, 2.2]]}, "r²SCAN": {"the residual resistivity, in µΩ·cm": 1100, "the same from each cell alone, µΩ·cm": [1250, 844, 1200], "the same from η of 0.2 to 0.6 eV, µΩ·cm": 935, "the same for each spin alone, along the starting moments and against them, as a mean over the cells with spin, µΩ·cm": [1900, 2600], "states at the Fermi level, per eV and atom": 0.23, "the perfect crystal's states there": 0.35, "energy over the perfect crystal, eV per atom": 0.243, "mean and largest size of an atom's moment, μB": [0.08, 1.26], "each cell's net moment and the sum of its atoms' moments' sizes, μB": [[2.2, 8.7], [6.3, 12.1], [6.0, 12.3]]}, "LDA": {"the residual resistivity, in µΩ·cm": 744, "the same from each cell alone, µΩ·cm": [889, 571, 772], "the same from η of 0.2 to 0.6 eV, µΩ·cm": 655, "the same for each spin alone, along the starting moments and against them, as a mean over the cells with spin, µΩ·cm": [1500, 1500], "states at the Fermi level, per eV and atom": 0.33, "the perfect crystal's states there": 0.36, "energy over the perfect crystal, eV per atom": 0.212, "mean and largest size of an atom's moment, μB": [0.0, 0.18], "each cell's net moment and the sum of its atoms' moments' sizes, μB": [[0.0, 0.0], [0.0, 0.0], [0.7, 0.8]]}}, "the methods' range, as % of their mean": 41, "each element's rough share of the states at the Fermi level within the atoms' spheres, in PBEsol, %": {"Fe": 86, "Si": 14}, "the relaxed cells, in PBEsol": {"density, g/cm³": 4.94, "the perfect crystal's density, g/cm³": 5.08, "swelling over the perfect crystal with as many atoms, % by volume (unsure by 0.5 points or more)": 2.8, "shortest and typical distance from an atom of the first element to the nearest of the second, Å": {"Fe–Fe": [2.44, 2.7], "Fe–Si": [2.11, 2.23], "Si–Si": [2.25, 2.45]}}, "the first cell": {"vectors, Å": [[12.09, 0.0, 0.0], [0.0, 12.09, 0.0], [0.0, 0.0, 12.09]], "atoms, Å": [["Si", 10.14, 0.09, 6.75], ["Si", 6.14, 11.48, 9.0], ["Si", 4.95, 6.39, 6.94], ["Si", 10.01, 11.88, 11.83], ["Si", 11.97, 3.96, 6.22], ["Si", 2.27, 7.51, 3.46], ["Si", 1.17, 1.08, 3.36], ["Si", 0.39, 0.75, 10.74], ["Si", 10.09, 11.47, 9.19], ["Si", 11.73, 8.92, 4.41], ["Si", 3.93, 10.7, 0.72], ["Si", 1.92, 8.66, 8.95], ["Si", 1.53, 3.09, 8.61], ["Si", 8.65, 4.26, 3.41], ["Si", 7.22, 8.13, 5.94], ["Si", 2.62, 8.51, 0.88], ["Si", 0.55, 8.74, 11.13], ["Si", 5.47, 9.89, 2.56], ["Si", 10.17, 6.62, 9.65], ["Si", 9.45, 3.56, 9.66], ["Si", 8.18, 7.28, 11.37], ["Si", 12.0, 4.85, 8.92], ["Si", 5.05, 9.28, 5.43], ["Si", 7.6, 4.47, 5.96], ["Si", 10.52, 6.42, 5.1], ["Si", 10.78, 8.98, 9.46], ["Si", 9.95, 7.43, 3.09], ["Si", 5.76, 2.27, 2.57], ["Si", 7.2, 1.61, 8.44], ["Si", 7.11, 2.13, 4.96], ["Si", 2.96, 10.01, 3.37], ["Si", 1.36, 4.76, 3.01], ["Si", 3.38, 3.17, 9.9], ["Si", 11.73, 10.93, 2.58], ["Si", 11.67, 2.62, 1.99], ["Si", 6.14, 0.41, 11.64], ["Si", 5.27, 2.98, 12.05], ["Si", 8.55, 0.99, 10.45], ["Si", 10.84, 3.49, 11.8], ["Si", 1.05, 10.95, 8.87], ["Si", 0.06, 0.79, 5.53], ["Si", 9.16, 2.59, 6.66], ["Si", 2.78, 7.71, 6.67], ["Si", 9.3, 5.23, 7.65], ["Si", 8.21, 4.45, 11.69], ["Si", 11.04, 4.68, 3.29], ["Si", 11.9, 8.21, 7.38], ["Si", 6.3, 7.98, 8.4], ["Si", 6.19, 5.53, 9.0], ["Si", 4.51, 9.7, 8.4], ["Si", 3.3, 11.7, 8.79], ["Si", 7.36, 10.62, 0.84], ["Si", 0.79, 10.71, 0.46], ["Si", 9.88, 0.95, 1.82], ["Si", 5.91, 6.09, 4.62], ["Si", 5.54, 3.23, 8.92], ["Si", 0.02, 10.57, 6.65], ["Si", 4.9, 4.89, 2.33], ["Si", 2.58, 10.02, 5.88], ["Si", 9.84, 10.78, 4.12], ["Si", 4.61, 11.83, 4.25], ["Si", 8.23, 9.17, 2.78], ["Si", 11.81, 1.7, 7.93], ["Si", 0.22, 6.44, 11.57], ["Si", 7.89, 11.88, 2.98], ["Si", 10.04, 5.95, 0.8], ["Si", 0.78, 6.62, 5.66], ["Si", 8.16, 9.65, 8.77], ["Si", 2.26, 5.46, 0.45], ["Si", 9.54, 9.55, 11.56], ["Si", 8.33, 10.36, 6.03], ["Si", 6.16, 5.91, 0.45], ["Si", 2.65, 0.53, 5.57], ["Si", 3.43, 3.48, 6.79], ["Si", 4.61, 3.07, 4.66], ["Si", 4.13, 8.65, 10.8], ["Si", 4.72, 7.43, 2.58], ["Si", 4.07, 5.86, 10.51], ["Si", 7.66, 6.63, 2.36], ["Si", 2.19, 3.01, 4.5], ["Si", 8.16, 2.21, 0.56], ["Si", 3.14, 3.35, 2.02], ["Si", 9.39, 7.6, 7.0], ["Si", 4.48, 1.27, 7.51], ["Si", 1.13, 3.49, 11.48], ["Si", 3.77, 0.95, 1.32], ["Si", 2.97, 0.45, 11.03], ["Si", 9.88, 2.15, 4.33], ["Si", 6.38, 9.32, 11.15], ["Si", 11.57, 8.08, 1.28], ["Si", 1.25, 1.34, 0.78], ["Si", 2.97, 5.34, 5.09], ["Si", 2.15, 6.1, 8.91], ["Si", 6.44, 0.22, 6.34], ["Fe", 7.04, 2.58, 10.71], ["Fe", 8.54, 0.46, 5.16], ["Fe", 4.31, 11.29, 6.61], ["Fe", 5.75, 2.88, 6.6], ["Fe", 2.28, 7.36, 10.89], ["Fe", 0.16, 7.11, 9.44], ["Fe", 0.94, 10.91, 4.55], ["Fe", 3.12, 2.58, 12.0], ["Fe", 4.07, 4.9, 8.47], ["Fe", 1.69, 5.0, 7.03], ["Fe", 9.26, 7.98, 1.07], ["Fe", 8.08, 2.05, 2.83], ["Fe", 11.67, 2.87, 9.9], ["Fe", 11.25, 6.04, 7.2], ["Fe", 0.1, 6.76, 3.4], ["Fe", 7.38, 6.33, 7.24], ["Fe", 6.4, 9.98, 7.16], ["Fe", 12.04, 2.75, 4.25], ["Fe", 6.51, 10.85, 4.53], ["Fe", 1.42, 2.34, 6.53], ["Fe", 10.07, 9.8, 7.46], ["Fe", 1.08, 9.17, 2.46], ["Fe", 4.75, 1.28, 9.81], ["Fe", 8.13, 11.73, 7.88], ["Fe", 9.96, 4.25, 5.33], ["Fe", 12.06, 4.93, 1.06], ["Fe", 6.84, 3.98, 1.37], ["Fe", 6.48, 4.06, 3.97], ["Fe", 6.0, 7.18, 10.67], ["Fe", 4.7, 10.88, 10.6], ["Fe", 9.7, 1.56, 8.54], ["Fe", 11.62, 10.71, 10.7], ["Fe", 6.47, 8.21, 3.82], ["Fe", 3.56, 1.48, 3.45], ["Fe", 1.93, 11.62, 2.08], ["Fe", 7.71, 3.75, 8.18], ["Fe", 8.29, 5.67, 9.85], ["Fe", 8.22, 6.2, 4.54], ["Fe", 5.81, 0.05, 1.99], ["Fe", 6.56, 8.19, 1.12], ["Fe", 9.57, 3.86, 1.42], ["Fe", 9.38, 8.65, 4.91], ["Fe", 4.07, 7.29, 4.83], ["Fe", 7.81, 10.94, 10.65], ["Fe", 4.11, 6.78, 0.53], ["Fe", 3.92, 7.55, 8.75], ["Fe", 9.51, 10.76, 1.78]]}, "notes_on_the_results": {"doubts": ["In r²SCAN the cells have so few levels near the Fermi level, in one spin, that the extrapolation is doubtful.", "Above about 300 µΩ·cm, localisation and the functionals' too small gaps matter, so the true value may be far higher. It may even be an insulator, for which this method gives a finite value too.", "The methods differ by over 30%."]}, "run_times": ["melting and quenching, on the learned potential PET-MAD-XS, 3 runs (141 atoms): 596 to 795 s each on 4 vCPUs (Intel Xeon).", "relaxations with the learned potential PET-MAD, and not DFT, 4 runs (141 to 192 atoms): 13 to 53 s each on 4 vCPUs (AMD EPYC, Intel Xeon).", "PBEsol test for moments, in VASP, 4 runs (141 to 192 atoms): 578 to 1,466 s each on 32 vCPUs (AMD EPYC, Intel Xeon).", "PBEsol relaxation, in VASP, 10 runs (141 to 192 atoms): 409 to 3,410 s each on 32 vCPUs (AMD EPYC, Intel Xeon).", "r²SCAN single point with optical matrix elements, in VASP, 6 runs (141 to 192 atoms): 1,691 to 5,931 s each on 32 vCPUs (AMD EPYC, Intel Xeon).", "PBEsol single point with optical matrix elements, in VASP, 6 runs (141 to 192 atoms): 963 to 2,789 s each on 32 vCPUs (AMD EPYC, Intel Xeon).", "LDA single point with optical matrix elements, in VASP, 6 runs (141 to 192 atoms): 858 to 1,758 s each on 32 vCPUs (AMD EPYC, Intel Xeon)."]}